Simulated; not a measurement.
{"step": "CHNH2* → CNH2* + H*", "face": "Ru(0001)", "about": "Part of a network of reactions for the thermal atomic layer deposition of Ru on itself. The slab was cut from the crystal at rev-vdW-DF2's lattice (a = 2.711, c = 4.276 Å), and is 6.4 Å thick, with its lowest 50% of atoms held. In rev-vdW-DF2's tests of this slab with Cl, CO and an adatom, a finer k-mesh than the energies' moved an energy of adsorption by up to 0.01 eV (0.5%), a wider cell (where the site was the same) by 0.01 eV (0.6%), and more held layers by 0.07 eV (3.3%), where the percentages are of those energies' mean size.", "method": "Plane-wave PAW DFT in our DFT code. rev-vdW-DF2 made the structures and vibrations, from starts that learned potentials proposed, and r²SCAN+rVV10, optB88-vdW and RPBE are single points on those structures. optB88-vdW is close kin to rev-vdW-DF2, so their agreement shows little, and RPBE has no dispersion, so it binds large fragments too weakly. A star marks what is adsorbed. Each fragment is alone in its cell on a clean face, where a film that grows is crowded and rough. Energies are electronic, with no zero-point energy unless they say so. The slab is Ru64, with its lowest 32 atoms held, in a cell of 1.02 nm² by 22.5 Å, with a dipole correction. Its k-mesh is 2×2 shifted for structures and 3×3 shifted for energies, which are extrapolated from a Gaussian smearing of 0.2 eV. Each energy had a search for lower electronic states. rev-vdW-DF2's also tested for a magnet, and the other methods have spin only where it found one. Wavenumbers are with the slab held still, so by the reduced mass the stretch of a bond to one of its atoms is too low, by up to about half where that atom is much the lighter. Reactants and products are each at their lowest found, and apart, from runs that aren't among those timed here. Atoms count as bonded within 1.22 times the sum of their covalent radii plus 0.1 Å, and hollows of different stacking aren't told apart.", "search": "The learned potential PET-MAD began 18 scans and 40 guesses with the bonds half made, and refined the lowest, which it also tried at 24 other places. Another learned potential climbed from 32 copies of the lowest tops. DFT tried 2 of the lowest paths, and a lower one may exist. Moves between sites and conformers are taken to be faster than the step. One calculator jumped between all these structures, which is the likely cause of any warning on its trajectory's energy.", "known_errors": ["Against 15 barriers of small molecules on Ru, Rh, Ir and NiAl, derived from measurements (three are those of functionals that match molecular beams, one of them RPBE), the mean absolute error was 0.41 eV (46% of the mean size) in rev-vdW-DF2, 0.50 (55%) in r²SCAN+rVV10, 0.35 (39%) in optB88-vdW and 0.16 (18%) in RPBE. On average rev-vdW-DF2 put the 7 from the gas 0.56 eV (77%) too low, the 5 splittings on the surface 0.29 eV (31%) too low and the 3 recombinations 0.28 eV (22%) too high. In rev-vdW-DF2, 29 differences between them of over 0.2 eV (0.87 on average) were 58% off, and 86% had the right sign. So rev-vdW-DF2 missed our pass mark (0.2 eV and 25%, with differences under 50% off and 85% right in sign). RPBE met it. Trends between faces are barely tested. No measured case had a halogen, a precursor or a large ligand, or was on Mo or a silicide.", "A random 162 steps were searched again on PET-MAD alone, about three times as hard and from another seed. In rev-vdW-DF2 its top was over 0.1 eV lower (about 14% of a typical barrier) in 24, and that much higher in 11. Only 10 of the lower ones were converged saddles that lead to the products, and those were at most 0.5 eV lower.", "As a test of the program alone, VASP made r²SCAN+rVV10 single points on the same structures for 1099 steps of smaller fragments without spin. Its barriers differed from our DFT code's by a mean 0.004 eV (0.6% of their mean size), and by at most 0.03."], "outcome": "The top is a saddle that was converged on DFT's forces, with a negative curvature along its mode. DFT relaxations from its two sides gave the structures before and after it. Those could stop at 0.05 eV/Å, so either may be a shelf and no true minimum.", "top_above_the_reactants_eV": {"rev-vdW-DF2": 0.12, "r²SCAN+rVV10": 0.03, "optB88-vdW": 0.21, "RPBE": 0.17, "range": "0.18 eV, 136% of their mean size (0.18 eV without RPBE)"}, "reaction_energy_eV": {"rev-vdW-DF2": -0.61, "r²SCAN+rVV10": -0.74, "optB88-vdW": -0.52, "RPBE": -0.55, "range": "0.22 eV, 36% of their mean size (0.22 eV without RPBE)", "signs": "agree"}, "rates": {"about": "By transition-state theory, at kT/h over the highest in free energy of the top and the two sides, with no tunnelling, diffusion or count of equivalent paths. Where two fragments meet, a constant is per site, and is to be multiplied by both coverages. The adsorbate's atoms vibrate harmonically on a rigid slab, with imaginary modes and those under 50 cm⁻¹ raised to that, which understates the entropy of what is loosely bound.", "°C": [200, 300, 400], "forward": {"rev-vdW-DF2_zero_point_change_to_the_top_eV": -0.13, "rev-vdW-DF2_prefactor_over_the_top_at_300_°C_per_s": "1.0e+13", "log10_rate_constant_per_s": {"rev-vdW-DF2": [13.0, 13.1, 13.1], "r²SCAN+rVV10": [13.0, 13.1, 13.1], "optB88-vdW": [12.0, 12.3, 12.4], "RPBE": [12.5, 12.7, 12.8], "range": [1.0, 0.8, 0.7], "range_without_RPBE": [1.0, 0.8, 0.7]}}, "backward": {"rev-vdW-DF2_zero_point_change_to_the_top_eV": -0.01, "rev-vdW-DF2_prefactor_over_the_top_at_300_°C_per_s": "9.1e+12", "log10_rate_constant_per_s": {"rev-vdW-DF2": [5.2, 6.6, 7.6], "r²SCAN+rVV10": [3.8, 5.5, 6.6], "optB88-vdW": [5.2, 6.6, 7.6], "RPBE": [5.4, 6.7, 7.7], "range": [1.6, 1.2, 1.1], "range_without_RPBE": [1.4, 1.1, 1.0]}}}, "in_rev-vdW-DF2": {"apart": {"CHNH2*": "C to 2 Ru; N to 1 Ru", "CNH2*": "C to 3 Ru; N to 1 Ru", "H*": "H to 3 Ru"}, "along_the_path": {"before": {"eV_against_the_top_on_the_structures_mesh": -0.07, "parting_C1–H2_Å": 1.18, "bonded": "C to 3 Ru; H to 1 Ru; N to 1 Ru"}, "top": {"eV_against_the_top_on_the_structures_mesh": 0.0, "parting_C1–H2_Å": 1.44, "bonded": "C to 3 Ru; H to 1 Ru; N to 1 Ru"}, "after": {"eV_against_the_top_on_the_structures_mesh": -0.71, "parting_C1–H2_Å": 3.12, "bonded": "C to 3 Ru; H to 3 Ru; N to 1 Ru"}}, "at_the_top": {"bonds_to_the_slab_Å": {"C1–Ru(s)": [2.0, 2.02, 2.11], "H2–Ru(s)": [1.7], "N3–Ru(s)": [2.24]}, "own_bonds_Å": {"C1–N3": 1.41, "N3–H4": 1.02, "N3–H5": 1.02}, "bader_charge_e": -0.33, "bader_charges_e": {"C1": -0.06, "H2": -0.04, "N3": -1.05, "H4": 0.41, "H5": 0.4}, "work_function_eV": {"clean": 5.3, "with_it": 4.47}, "d_band_centre_of_the_bonded_atoms_when_clean_eV": -1.46, "largest_move_of_a_slab_atom_Å": 0.12, "wavenumbers_cm-1": "675i 196 227 346 454 495 597 658 728 1094 1141 1543 1780 3340 3457", "structure_Å": "C1 0.00 0.00 1.30; H2 -1.12 -0.79 1.75; N3 0.05 1.07 2.22; H4 0.94 1.24 2.69; H5 -0.78 1.28 2.78; Ru(s) -1.43 -0.72 0.08; Ru(s) 1.41 -0.74 0.09; Ru(s) -0.02 1.72 0.07"}}, "run_times": ["a search for a fragment's poses with the learned potential PET-MAD (69 atoms): 86 s on 16 vCPUs (AMD EPYC).", "a search for a step's saddles with the learned potential PET-MAD (69 atoms): 506 s on 16 vCPUs (AMD EPYC).", "rev-vdW-DF2 search for a saddle and its ends in our DFT code, with the learned potential PET-MAD choosing the steps (69 atoms): 688 s on 16 vCPUs (AMD EPYC).", "rev-vdW-DF2 relaxation of a slab in our DFT code (64 atoms): 29 s on 16 vCPUs (AMD EPYC).", "rev-vdW-DF2 single point on a slab in our DFT code, with a search for lower electronic states, 3 runs (64 to 69 atoms): 16 to 310 s each on 16 vCPUs (AMD EPYC).", "r²SCAN+rVV10 single point on a slab in our DFT code, with a search for lower electronic states, 2 runs (64 to 69 atoms): 130 to 158 s each on 16 vCPUs (AMD EPYC).", "optB88-vdW single point on a slab in our DFT code, with a search for lower electronic states, 2 runs (64 to 69 atoms): 32 to 151 s each on 16 vCPUs (AMD EPYC, Intel Xeon).", "RPBE single point on a slab in our DFT code, with a search for lower electronic states, 2 runs (64 to 69 atoms): 24 to 57 s each on 16 vCPUs (AMD EPYC).", "searches for saddles and their ends with a learned potential, and not DFT (69 atoms): 7 s on one shared H100.", "rev-vdW-DF2 force constants of an adsorbate by finite differences in our DFT code (69 atoms): 479 s on 16 vCPUs (AMD EPYC)."]}